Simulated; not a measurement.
{"case": "Y in place of Ti at the interface of TiSi(101) on Si(001)", "method": "The results below are calculated by density functional theory, and not measured. Each follows the name of its functional. The learned potential PET-MAD relaxed 163 starting structures. From its lowest and displacements of the best, r²SCAN in our DFT code (PAW, 500 eV, Gaussian smearing of 0.1 eV) relaxed 18 to 0.02 eV/Å on a shifted 3×3 k-mesh, and gave the listed sites' values on 6×6. The slab has a dipole correction. Its two ends are held, at the distance that PET-MAD's relaxation or else the clean cell gave, unless r²SCAN's stress across it was over 0.3 GPa and so reset that. HSE06, also in our DFT code, ran on the whole cell at r²SCAN's structures. Its value is its difference from r²SCAN on 4×4, added to r²SCAN's. Taking that on 3×3 instead moves the energies and shifts that are given by up to 0.03 eV. For 3 of HSE06's sites our DFT code warned that a state with a gap or unpaired electrons might lie lower, which wasn't pursued. Band edges are the bulk crystal's in the same functional, placed in the cell by the potential at its atoms. For the lower density, only each region's lowest site, and any undistorted rival of a distorted one, were relaxed again by r²SCAN in a wider cell, with spin where they had it and values on 3×3. The meshes leave a change of under about 0.03 eV between the densities unresolved. A site has spin only where a moment is given. Nothing has spin–orbit coupling.", "check_against_measurements": "This method failed its check against measurements: r²SCAN missed 14 segregation and partition energies at silicides and germanides by 0.46 eV (root mean square), against 0.28 eV for guessing zero, though nearly all of those rest on one study each and about half weren't at equilibrium. Its shifts at the lowest site missed 22 measured changes in the effective barrier, mostly at unknown densities of dopant, by 0.26 eV, against 0.29 eV for guessing no change, and had the right sign for only 11 of the 15 that were 0.1 eV or more. No measurement tested the segregation energy from the semiconductor's interior, which site is lowest, the barriers themselves, or any value in HSE06 or at the lower density.", "numerical_checks": "In 24 cases at contacts, r²SCAN single points in VASP came within 0.08 eV of our DFT code's for one segregation energy each and any shift, and a finer k-mesh moved those by up to 0.04 eV. A longer search found no lower site for that energy but for a form of Se in Si that only a dense sheet can take. A slab thinner by a fifth moved four dopants' energies at one contact by up to 0.07 eV from the semiconductor's interior and 0.13 eV from the metal's.", "limits": "This is one ordered interface at 0 K, with one dopant atom in each cell. It has no steps, dislocations, vacancies, clusters or second phases, which can dominate a real sample, and nothing tests whether so much of the dopant would dissolve.", "interface": "Calculated figures here are r²SCAN's, unless another method is named. TiSi (FeB type, space group Pnma, with a = 6.51, b = 3.63 and c = 4.99 Å before straining) is laid with its (101) face on Si(001), and its [0 1 0] direction along the semiconductor's [1 −1 0]. The semiconductor has r²SCAN's own lattice, and the contact is strained to fit it, by +6.0% along that direction and −6.1% across it. This orientation was picked because it fits a small cell, and needn't be the one in which a real film grows. The Si ends in a plane of 4 Si, with 2 bonds between those atoms. The next plane has 4 Si and 2 Ti, and the one over it 4 Si and 2 Ti. The bonds from the semiconductor to the contact, up to 1.2 times the sum of the covalent radii, are 8 Si–Ti of 2.70 to 2.83 Å and 2 Si–Si of 2.55 Å. The slab has 30 Å of the semiconductor under 13 Å of the contact. The contact's far face is held on the strained crystal's sites, and is bare. Hydrogen closes every bond of the semiconductor's far face. The learned potential PET-MAD searched over where each crystal ends and how the two lie, with single atoms of Ti and Si added or removed, and r²SCAN relaxed 10 of its lowest structures. The lowest of those was taken. Short anneals with that potential then found no lower arrangement of the same atoms. The search may have missed a lower structure, and kept only abrupt ones, so any mixing or further reaction of the two crystals is left out. The structure wasn't compared with a measured one.", "definitions": "The segregation energy is that of the cell with Y on the lowest site found at the interface, less that with it on the lowest found in one side's interior, both in place of Ti. It is negative where the dopant prefers the interface, which reaches from about 2.7 Å under the boundary to 4.0 Å over it. The boundary is the height at which Si, below, meets TiSi. The energies in sites count from that lowest site at the interface. Every cell is neutral and has one dopant, so in an interior too the dopants form a sheet. Its carriers can pass to the other side, 1 to 2 nm away, so that reference isn't a bulk crystal's at a set Fermi level. The shift is the doped cell's barrier for electrons less the clean cell's, from the electrostatic potential at the deep atoms of each side, so that it includes any band bending in the first 1 to 2 nm. The barrier for holes changes by as much the other way. A barrier lies between the Fermi level and a band edge of bulk Si, and is negative where the Fermi level is in that band. Y was also tried in place of Si or as an interstitial, with DFT only where the potential put that near the lowest. Sites that replace different atoms are compared at the chemical potentials that the crystals Si and TiSi set.", "warnings": ["Some of these results are doubtful; see the notes after them."], "dopant_density_in_1e14_per_cm2": 1.69, "segregation_energy_eV": {"from the interior of TiSi": {"r2SCAN": -0.39, "HSE06": -0.42}}, "electron_barrier_shift_eV": {"r2SCAN": -0.06, "HSE06": -0.08}, "lowest_site_at_the_interface": {"relaxed_in": "r2SCAN", "place": "the first atomic layer of TiSi", "sort": "in place of Ti", "height_over_the_boundary_A": 0.4, "neighbours": "9 Si at 2.76 to 2.81 Å and 5 Ti at 3.51 to 3.86 Å", "replaces_atom": 101}, "barriers_eV": {"r2SCAN": {"clean": {"for electrons": 0.44, "for holes": 0.34}, "doped": {"for electrons": 0.38, "for holes": 0.4}}, "HSE06": {"clean": {"for electrons": 0.6, "for holes": 0.56}, "doped": {"for electrons": 0.52, "for holes": 0.64}}}, "at_a_lower_density_in_r2SCAN": {"dopant_density_in_1e14_per_cm2": 0.84, "segregation_energy_eV": {"from the interior of TiSi": -0.35}, "electron_barrier_shift_eV": -0.03, "neighbours_at_the_interface": "9 Si at 2.75 to 2.81 Å and 5 Ti at 3.48 to 3.82 Å"}, "over_all_sorts_of_site_in_r2SCAN": {"lowest_sort": {"at the interface": "in place of Si", "inside Si": "as an interstitial", "inside TiSi": "in place of Ti"}, "segregation_energy_eV": {"from the interior of Si": -3.46, "from the interior of TiSi": -0.52}, "electron_barrier_shift_eV": -0.22}, "sites": [{"relaxed_in": "r2SCAN", "place": "the interior of Si", "sort": "as an interstitial", "height_over_the_boundary_A": -14.3, "neighbours": "10 Si at 2.58 to 2.88 Å", "counts_as_the_interface": false, "energy_eV": {"r2SCAN": 3.33}, "raises_the_upper_ends_levels_against_the_lowers_by_eV": {"r2SCAN": 0.32}}, {"relaxed_in": "r2SCAN", "place": "the first atomic layer of Si", "sort": "in place of Si", "height_over_the_boundary_A": -1.2, "neighbours": "14 Si at 2.65 to 3.91 Å and 3 Ti at 3.22 to 3.95 Å", "replaces_atom": 82, "moved_off_that_site_A": 0.6, "largest_move_of_another_atom_A": 0.7, "counts_as_the_interface": true, "energy_eV": {"r2SCAN": -0.14, "HSE06": -0.08}, "electron_barrier_shift_eV": {"r2SCAN": -0.22, "HSE06": -0.26}}, {"relaxed_in": "r2SCAN", "place": "the first atomic layer of TiSi", "sort": "in place of Ti", "height_over_the_boundary_A": 0.4, "neighbours": "9 Si at 2.76 to 2.81 Å and 5 Ti at 3.51 to 3.86 Å", "replaces_atom": 101, "counts_as_the_interface": true, "energy_eV": {"r2SCAN": 0.0, "HSE06": 0.0}, "electron_barrier_shift_eV": {"r2SCAN": -0.06, "HSE06": -0.08}}, {"relaxed_in": "r2SCAN", "place": "the second atomic layer of TiSi", "sort": "in place of Ti", "height_over_the_boundary_A": 2.2, "neighbours": "8 Si at 2.70 to 2.98 Å and 7 Ti at 3.21 to 3.85 Å", "replaces_atom": 103, "counts_as_the_interface": true, "energy_eV": {"r2SCAN": 0.83}, "electron_barrier_shift_eV": {"r2SCAN": 0.03}}, {"relaxed_in": "r2SCAN", "place": "the third atomic layer of TiSi", "sort": "in place of Ti", "height_over_the_boundary_A": 3.2, "neighbours": "7 Si at 2.65 to 2.94 Å and 10 Ti at 3.17 to 3.85 Å", "replaces_atom": 102, "counts_as_the_interface": true, "energy_eV": {"r2SCAN": 0.25}, "electron_barrier_shift_eV": {"r2SCAN": 0.0}}, {"relaxed_in": "r2SCAN", "place": "the third atomic layer of TiSi", "sort": "in place of Ti", "height_over_the_boundary_A": 3.4, "neighbours": "7 Si at 2.66 to 2.88 Å and 10 Ti at 3.17 to 3.85 Å", "replaces_atom": 110, "counts_as_the_interface": true, "energy_eV": {"r2SCAN": 0.41}, "electron_barrier_shift_eV": {"r2SCAN": -0.01}}, {"relaxed_in": "r2SCAN", "place": "the interior of TiSi", "sort": "in place of Ti", "height_over_the_boundary_A": 7.5, "neighbours": "7 Si at 2.64 to 2.88 Å and 10 Ti at 3.17 to 3.85 Å", "replaces_atom": 131, "counts_as_the_interface": false, "energy_eV": {"r2SCAN": 0.39, "HSE06": 0.42}}], "change_in_an_electrons_potential_energy": {"about": "In r²SCAN, with the dopant on that lowest site: the median over the other atoms in slices of 4 Å, against the deep atoms of Si.", "height_over_the_boundary_A": [-30, -27, -22, -18, -14, -10, -6, -2, 2, 6, 10, 13], "eV": [0.0, 0.0, 0.0, 0.0, 0.0, 0.0, -0.01, -0.01, 0.09, 0.06, 0.06, 0.06]}, "structures": {"about": "Cartesian positions in Å, both relaxed in r²SCAN. The doped one has the lowest site at the interface, and began from PET-MAD's relaxed structure. Atoms count from 1.", "cell": [[7.6993, 0.0, 0.0], [0.0, 7.6993, 0.0], [0.0, 0.0, 58.937]], "boundary_z": 38.38, "held_atoms": [1, 2, 9, 10, 17, 18, 25, 26, 33, 34, 35, 36, 37, 38, 39, 40, 143, 144, 146, 147, 148, 149, 154, 155, 157, 158, 159, 160], "clean": ["Si 3.558 3.859 7.873", "Si 3.905 5.785 9.158", "Si 5.826 1.935 10.518", "Si 5.789 3.859 11.877", "Si 0.015 0.010 13.238", "Si 0.017 1.935 14.599", "Si 1.942 5.784 15.960", "Si 1.942 0.009 17.321", "Si 3.558 0.010 7.871", "Si 3.905 1.934 9.159", "Si 5.826 5.784 10.518", "Si 5.789 0.010 11.878", "Si 0.015 3.859 13.238", "Si 0.017 5.784 14.599", "Si 1.942 1.934 15.960", "Si 1.942 3.859 17.322", "Si 7.407 3.860 7.876", "Si 0.057 5.785 9.161", "Si 1.977 1.935 10.519", "Si 1.940 3.860 11.879", "Si 3.865 0.010 13.239", "Si 3.867 1.935 14.600", "Si 5.792 5.784 15.960", "Si 5.792 0.009 17.321", "Si 7.407 0.011 7.877", "Si 0.057 1.935 9.160", "Si 1.977 5.784 10.519", "Si 1.940 0.010 11.879", "Si 3.865 3.859 13.239", "Si 3.867 5.784 14.600", "Si 5.792 1.934 15.960", "Si 5.792 3.859 17.322", "H 2.086 3.859 7.664", "H 4.129 3.859 6.501", "H 2.086 0.010 7.659", "H 4.132 0.010 6.502", "H 0.270 3.860 6.501", "H 5.933 3.861 7.679", "H 5.932 0.012 7.684", "H 0.266 0.010 6.500", "Si 3.867 3.859 18.683", "Si 3.867 5.784 20.044", "Si 5.792 1.933 21.404", "Si 5.792 3.858 22.764", "Si 0.018 0.009 24.129", "Si 0.018 1.936 25.489", "Si 1.943 5.779 26.847", "Si 1.943 0.006 28.202", "Si 3.868 3.860 29.581", "Si 3.867 0.009 18.682", "Si 3.867 1.933 20.043", "Si 5.792 5.784 21.405", "Si 5.792 0.009 22.767", "Si 0.018 3.857 24.124", "Si 0.018 5.780 25.487", "Si 1.943 1.936 26.850", "Si 1.943 3.859 28.217", "Si 3.868 0.005 29.560", "Si 0.018 3.859 18.683", "Si 0.018 5.784 20.044", "Si 1.942 1.933 21.404", "Si 1.942 3.858 22.764", "Si 3.867 0.009 24.129", "Si 3.867 1.936 25.489", "Si 5.792 5.779 26.847", "Si 5.792 0.006 28.202", "Si 0.018 3.860 29.581", "Si 0.018 0.009 18.682", "Si 0.018 1.933 20.043", "Si 1.942 5.784 21.405", "Si 1.942 0.009 22.767", "Si 3.867 3.857 24.124", "Si 3.867 5.780 25.487", "Si 5.792 1.936 26.850", "Si 5.792 3.859 28.217", "Si 0.018 0.005 29.560", "Si 3.868 5.793 30.936", "Si 5.792 1.918 32.286", "Si 5.792 3.852 33.621", "Si 0.018 0.026 35.060", "Si 0.018 1.956 36.416", "Si 1.943 4.908 37.554", "Si 3.868 1.921 30.927", "Si 5.792 5.797 32.298", "Si 5.792 0.013 33.684", "Si 0.018 3.820 34.972", "Si 0.018 5.747 36.340", "Si 1.943 2.476 37.736", "Si 0.018 5.793 30.936", "Si 1.943 1.918 32.286", "Si 1.943 3.851 33.621", "Si 3.868 0.026 35.060", "Si 3.868 1.956 36.416", "Si 5.793 4.908 37.555", "Si 0.018 1.921 30.927", "Si 1.943 5.797 32.299", "Si 1.943 0.013 33.684", "Si 3.868 3.820 34.972", "Si 3.868 5.747 36.341", "Si 5.792 2.475 37.736", "Ti 0.018 6.099 39.031", "Ti 1.943 6.933 41.613", "Ti 1.943 2.291 40.561", "Si 0.018 0.567 40.462", "Si 1.943 4.845 40.227", "Si 1.943 0.226 38.945", "Si 0.018 3.559 39.370", "Ti 0.018 1.436 42.909", "Ti 1.943 5.262 44.535", "Ti 0.018 4.492 41.888", "Si 0.018 3.557 44.438", "Si 1.943 0.146 44.112", "Si 1.943 3.149 42.990", "Si 0.018 6.550 43.343", "Ti 3.868 6.099 39.031", "Ti 5.792 6.933 41.613", "Ti 5.793 2.291 40.560", "Si 3.868 0.567 40.462", "Si 5.793 4.845 40.227", "Si 5.792 0.225 38.945", "Si 3.868 3.559 39.371", "Ti 3.868 1.436 42.909", "Ti 5.793 5.262 44.535", "Ti 3.867 4.492 41.888", "Si 3.868 3.557 44.438", "Si 5.793 0.146 44.111", "Si 5.793 3.149 42.990", "Si 3.868 6.550 43.343", "Ti 1.943 2.208 45.552", "Ti 0.018 4.408 46.861", "Ti 0.018 7.451 45.845", "Si 1.943 6.110 46.969", "Si 0.018 1.820 47.286", "Ti 5.792 2.208 45.552", "Ti 3.868 4.408 46.861", "Ti 3.868 7.451 45.845", "Si 5.793 6.110 46.969", "Si 3.868 1.820 47.286", "Ti 1.943 5.149 49.510", "Ti 1.943 0.538 48.501", "Si 0.018 6.525 48.433", "Si 1.943 3.115 48.041", "Ti 0.018 7.388 50.852", "Ti 1.943 3.520 52.437", "Ti 0.018 2.761 49.760", "Si 0.018 1.816 52.369", "Si 1.943 6.098 52.033", "Si 1.943 1.393 50.919", "Si 0.018 4.810 51.255", "Ti 5.793 5.149 49.510", "Ti 5.793 0.538 48.501", "Si 3.868 6.525 48.433", "Si 5.793 3.115 48.040", "Ti 3.868 7.388 50.852", "Ti 5.793 3.520 52.437", "Ti 3.868 2.761 49.760", "Si 3.868 1.816 52.369", "Si 5.793 6.098 52.033", "Si 5.793 1.393 50.919", "Si 3.868 4.810 51.255"], "doped": ["Si 3.558 3.859 7.668", "Si 3.905 5.785 8.954", "Si 5.826 1.918 10.315", "Si 5.789 3.839 11.676", "Si 0.015 -0.023 13.039", "Si 0.018 1.897 14.402", "Si 1.943 5.733 15.764", "Si 1.943 -0.046 17.126", "Si 3.558 0.010 7.667", "Si 3.905 1.934 8.954", "Si 5.826 5.769 10.315", "Si 5.789 -0.010 11.677", "Si 0.015 3.826 13.038", "Si 0.018 5.746 14.401", "Si 1.943 1.884 15.764", "Si 1.943 3.804 17.128", "Si 7.407 3.860 7.671", "Si 0.057 5.785 8.956", "Si 1.977 1.919 10.316", "Si 1.940 3.839 11.677", "Si 3.865 -0.023 13.040", "Si 3.868 1.897 14.402", "Si 5.793 5.733 15.764", "Si 5.792 -0.046 17.126", "Si 7.407 0.011 7.672", "Si 0.057 1.935 8.956", "Si 1.977 5.768 10.316", "Si 1.940 -0.010 11.678", "Si 3.865 3.826 13.039", "Si 3.868 5.746 14.402", "Si 5.792 1.884 15.765", "Si 5.792 3.804 17.128", "H 2.086 3.859 7.459", "H 4.129 3.859 6.297", "H 2.086 0.010 7.454", "H 4.132 0.010 6.297", "H 0.270 3.860 6.296", "H 5.933 3.861 7.474", "H 5.932 0.012 7.480", "H 0.266 0.010 6.295", "Si 3.868 3.791 18.491", "Si 3.868 5.712 19.854", "Si 5.792 1.846 21.214", "Si 5.792 3.766 22.575", "Si 0.018 -0.093 23.945", "Si 0.018 1.830 25.309", "Si 1.942 5.655 26.660", "Si 1.942 -0.125 28.016", "Si 3.868 3.729 29.412", "Si 3.868 -0.060 18.488", "Si 3.868 1.860 19.851", "Si 5.793 5.698 21.217", "Si 5.793 -0.080 22.581", "Si 0.018 3.751 23.936", "Si 0.018 5.669 25.298", "Si 1.943 1.819 26.674", "Si 1.944 3.740 28.043", "Si 3.868 -0.145 29.370", "Si 0.018 3.791 18.491", "Si 0.018 5.712 19.854", "Si 1.943 1.846 21.214", "Si 1.943 3.766 22.575", "Si 3.868 -0.093 23.945", "Si 3.868 1.830 25.309", "Si 5.794 5.655 26.659", "Si 5.794 -0.125 28.016", "Si 0.019 3.733 29.411", "Si 0.018 -0.060 18.489", "Si 0.018 1.860 19.852", "Si 1.943 5.699 21.217", "Si 1.943 -0.080 22.581", "Si 3.868 3.753 23.937", "Si 3.868 5.671 25.300", "Si 5.793 1.819 26.674", "Si 5.793 3.740 28.043", "Si 0.018 -0.136 29.376", "Si 3.868 5.659 30.779", "Si 5.788 1.750 32.087", "Si 5.780 3.670 33.420", "Si 0.019 -0.119 34.938", "Si 0.018 1.816 36.345", "Si 2.009 4.824 37.357", "Si 3.869 1.765 30.727", "Si 5.795 5.657 32.149", "Si 5.796 -0.117 33.540", "Si 0.019 3.564 34.736", "Si 0.018 5.478 36.028", "Si 1.955 2.444 37.632", "Si 0.019 5.663 30.776", "Si 1.950 1.750 32.087", "Si 1.957 3.671 33.420", "Si 3.869 -0.080 34.917", "Si 3.868 1.834 36.316", "Si 5.727 4.824 37.356", "Si 0.019 1.778 30.738", "Si 1.941 5.658 32.149", "Si 1.941 -0.117 33.540", "Si 3.868 3.642 34.789", "Si 3.867 5.595 36.107", "Si 5.782 2.444 37.633", "Y 0.018 6.269 38.714", "Ti 1.928 6.959 41.581", "Ti 1.986 2.353 40.565", "Si 0.018 0.688 40.493", "Si 1.965 4.871 40.168", "Si 2.095 0.366 38.966", "Si 0.017 3.532 39.328", "Ti 0.018 1.489 42.911", "Ti 1.947 5.303 44.526", "Ti 0.018 4.535 41.854", "Si 0.018 3.603 44.430", "Si 1.941 0.181 44.097", "Si 1.945 3.197 42.984", "Si 0.018 6.588 43.320", "Ti 3.868 6.126 38.896", "Ti 5.807 6.959 41.581", "Ti 5.750 2.353 40.566", "Si 3.868 0.608 40.507", "Si 5.771 4.871 40.168", "Si 5.642 0.367 38.966", "Si 3.868 3.608 39.308", "Ti 3.868 1.479 42.914", "Ti 5.789 5.303 44.526", "Ti 3.868 4.536 41.872", "Si 3.868 3.597 44.435", "Si 5.795 0.181 44.097", "Si 5.791 3.197 42.984", "Si 3.868 6.593 43.319", "Ti 1.941 2.240 45.542", "Ti 0.018 4.430 46.856", "Ti 0.018 7.474 45.837", "Si 1.944 6.132 46.963", "Si 0.018 1.841 47.278", "Ti 5.794 2.240 45.542", "Ti 3.868 4.429 46.857", "Ti 3.868 7.474 45.835", "Si 5.792 6.132 46.964", "Si 3.868 1.839 47.278", "Ti 1.943 5.163 49.507", "Ti 1.942 0.555 48.497", "Si 0.018 6.541 48.427", "Si 1.944 3.133 48.037", "Ti 0.018 7.388 50.852", "Ti 1.943 3.520 52.437", "Ti 0.018 2.765 49.758", "Si 0.018 1.816 52.369", "Si 1.943 6.098 52.034", "Si 1.943 1.393 50.920", "Si 0.018 4.810 51.255", "Ti 5.792 5.163 49.507", "Ti 5.793 0.555 48.497", "Si 3.868 6.542 48.427", "Si 5.792 3.133 48.037", "Ti 3.868 7.388 50.852", "Ti 5.793 3.520 52.437", "Ti 3.868 2.766 49.757", "Si 3.868 1.816 52.369", "Si 5.793 6.098 52.034", "Si 5.793 1.393 50.920", "Si 3.868 4.810 51.255"]}, "notes_on_the_results": {"warnings": ["At the interface r²SCAN puts Y 0.14 eV lower in place of Si, so the main values aren't those of its lowest site."]}, "run_times": ["r²SCAN relaxation in our DFT code, 24 runs (160 to 320 atoms): 176 to 519 s each on 16 vCPUs (AMD EPYC).", "search of the dopant's sites with the learned potential PET-MAD (160 atoms): 431 s on 16 vCPUs (AMD EPYC).", "r²SCAN single point in our DFT code, 22 runs (2 to 320 atoms): 3 to 1,448 s each on 16 vCPUs (AMD EPYC).", "HSE06 single point in our DFT code, 8 runs (160 atoms): 240 to 474 s each on 32 vCPUs (AMD EPYC).", "HSE06 single point in our DFT code (2 atoms): 7 s on 16 vCPUs (AMD EPYC).", "HSE06 single point in our DFT code (8 atoms): 61 s on 16 vCPUs (AMD EPYC).", "r²SCAN band edges of a bulk crystal in our DFT code, 2 runs (2 atoms): 5 s each on 16 vCPUs (AMD EPYC).", "HSE06 band edges of a bulk crystal in our DFT code (2 atoms): 7 s on 16 vCPUs (AMD EPYC)."]}